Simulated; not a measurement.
{"formula": "Co2TiGa", "space_group": "Fm-3m", "property": "relaxed structure and ground state", "method": {"name": "BEEF-vdW", "program": "VASP 6.6.1", "in_general": "The crystal is relaxed with density functional theory in VASP, a plane-wave PAW code, using BEEF-vdW, a nonlocal van der Waals functional that was trained on molecules, solids and surfaces, with spin. DFT starts from a learned potential's guess (PET-MAD or PET-OMat) where that lies near the starting structure, and from the starting structure too where the guess goes far. A few collinear magnetic orders are tried wherever a moment survives, and the relaxation keeps the starting symmetry unless such an order lowers it. All this is at 0 K, for perfectly ordered crystals, without zero-point energy, spin–orbit coupling or a Hubbard U. VASP gives the energies, forces and stresses, and our own optimiser moves the atoms and the cell, with the stress corrected for the finite cutoff."}, "caution": "Some of these results are doubtful; see the notes after them.", "structure": {"cell": {"a": 5.855}, "sites": [["Co", "8c", 0.25, 0.25, 0.25], ["Ti", "4a", 0, 0, 0], ["Ga", "4b", 0.5, 0.5, 0.5]], "relaxed_in": "BEEF-vdW", "starting_structure": "a measured one from the Crystallography Open Database", "before_relaxation": {"space_group": "Fm-3m", "cell": {"a": 5.848}, "sites": [["Co", "8c", 0.25, 0.25, 0.25], ["Ti", "4a", 0, 0, 0], ["Ga", "4b", 0.5, 0.5, 0.5]]}}, "values": {"volume_Å3_per_atom": 12.55, "density_g_per_cm3": 7.79, "formation_energy_eV_per_atom": -0.483, "band_gap_eV": 0.0, "magnetic_order": "ferromagnetic", "net_spin_moment_μB_per_formula_unit": 1.01, "largest_atomic_spin_moment_μB": 0.67}, "measured": ["Measured at an unlisted temperature: a = 5.848 Å (Ooiwa, Journal of the Physical Society of Japan 54, 1581, 1985; COD 1525031). The relaxed volume is 0.4% larger."], "notes_on_the_results": {"notes": ["Relaxed Co₂TiGa: space group Fm-3m, 4 atoms in the primitive cell, 12.55 Å³ per atom, 7.79 g/cm³", "Neighbours: Co has 4 Ti at 2.54 Å, 4 Ga at 2.54 Å and 6 Co at 2.93 Å. Ti has 8 Co at 2.54 Å and 6 Ga at 2.93 Å. Ga has 8 Co at 2.54 Å and 6 Ti at 2.93 Å.", "Formation energy: −0.483 eV per atom, from ferromagnetic hcp Co (space group P6_3/mmc), hcp Ti (space group P6_3/mmc) and α-Ga (space group Cmce).", "Magnetism: undecided, since the lowest states are too close to rank with confidence. One has opposed spins and no net moment, and the results here are for another, which is ferromagnetic, with a net moment of 1.01 μB per formula unit (μ₀M = 0.234 T). The moments within atomic spheres, whose radii are about 0.4 of each atom's shortest bond and so grow with it, are Co 0.67, Ti −0.17 μB.", "This is the lowest state found from eight collinear starts. On the structure relaxed from parallel spins, rougher runs with fewer k-points give the states these energies in meV per Co, by the share of Co–Co pairs that are opposed: parallel, 0; 1/3 at 2.93 Å, +10.0; 1/6 at 2.93 Å, +12.8; 2/3 at 2.93 Å (0.5 μB on Co), +41. With each relaxed and with the full k-points, the best other state lies 2.4 meV per Co higher. The list leaves out further states, from +52 up.", "Band gap (BEEF-vdW): none, so it is a metal. The density of states at the Fermi level, averaged over about 0.1 eV, is 0.37 per eV per atom. Its spin polarisation is 92%, in favour of the majority spin. It isn't a half-metal: the minority spin has a gap of 0.22 eV, but the Fermi level lies 0.08 eV below it."]}, "run_times": {"this_calculation": ["VASP, BEEF-vdW single point, 9 runs: from 19 s (4 atoms, 8×8×8 k-mesh, light settings) to 6.9 min (8 atoms, 1,728 k-points, spin-polarised) on 16 vCPUs, summing to 19 min.", "VASP, BEEF-vdW single point, 2 runs (16 atoms, spin-polarised): 2.5 min (128 k-points, light settings) and 11 min (864 k-points) on 32 vCPUs (Intel Xeon).", "The learned potential PET-OMat, finite-difference Hessian to precondition DFT's relaxation, 7 runs: from 8 s (4 atoms) to 11 s (16 atoms) on 4 vCPUs (AMD EPYC), summing to 66 s.", "VASP, BEEF-vdW relaxation, 5 runs (spin-polarised): from 3.0 min (4 atoms, 7×7×7 k-mesh, 3 steps) to 24 min (8 atoms, 1,728 k-points, 3 steps) on 16 vCPUs (AMD EPYC), summing to 47 min.", "VASP, BEEF-vdW relaxation, 2 runs (16 atoms, spin-polarised): 9.2 min (100 k-points, 4 steps) and 49 min (864 k-points, 3 steps) on 32 vCPUs (AMD EPYC).", "VASP, BEEF-vdW single point with band energies (4 atoms, 3,456 k-points, bands at 109 k-points, spin-polarised): 3.2 min on 16 vCPUs (AMD EPYC).", "Together these used 57 vCPU-hours."]}}